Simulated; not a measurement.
{"material": "amorphous SiO₂/largely crystalline HfO₂ with an oxide layer of 50% Ba and 50% Mg, at 10.9×10¹⁴ cations/cm²", "family": "thinner and thicker dipole layers between amorphous silica and largely crystalline hafnia", "design": {"dopant": "Ba", "codopant": "Mg", "share": 50, "cations": 12}, "added_cations_1e14_per_cm2": {"Ba": 5.44, "Mg": 5.44}, "method": "Learned potentials made this structure. NEP89 quenched the two films, and PET-MAD relaxed them, and then, with every mass set to 25 u, melted the middle of the stack at 5000 K, held it at 3200 K for 4.5 ps, cooled it to 1400 K in 9 ps and then to 100 K, and relaxed it. r²SCAN at 500 eV (PAW, Γ point, dipole correction) then relaxed it for up to 12 steps, towards 0.12 eV/Å. Atoms tagged 0 stayed where the potentials put them, and those tagged 2 moved as one body. The undoped stacks' and crystalline oxides' values were calculated beforehand in the DFT code, with the same PAW files. A threshold shift is the vacuum step of a blank, which is the same stack with a layer of HfO₂, less this stack's. The blank's layer has as many cations as this one. What HSE06 adds to the blank is taken from a blank with eight. No cell was tested for whether bonds still join the silica to the hafnia.", "check_against_measurements": "At this dose the method failed its check. With La, Al and Y, mean shifts from the blank were 0.37 V off, where predicting no shift gives 0.29, though the three came out in the measured order. From the stack with no layer, which wasn't the check's zero, they were 0.20 V off. The measured values were interpolated or scaled from other doses, and the other elements and quantities are unchecked at this one. No measured shift was compared for Ba. Measured with Mg alone, in other stacks: −0.2 V (Ritzenthaler et al., ICICDT 2015) and −0.5 V (Sato et al., VLSI Symposium 2008), both at unknown doses.", "limits": "There is no silicon channel, gate metal or fixed charge, and the layer was put at the interface by hand. The potentials have no explicit long-range electrostatics. PET-MAD's energies favour large dipoles more than r²SCAN's do, so it probably exaggerates differences between layers. The slab's free faces can set its gap. The melt's height is fixed by an assumed volume for each oxide, which the added thickness mostly repeats.", "note": "This is one small glass. Its step scatters from glass to glass by 0.6 to 1.2 V, depending on the layer, so only the mean of many is a prediction. A state's shares are as the DFT code divides it among the atoms, and another division would give other shares.", "zero_of_the_shifts": "The blank only adds HfO₂ to HfO₂, which should shift nothing, yet its vacuum step lies 0.41 ± 0.05 V from that of the stack with no layer, for an unknown cause. So the zero of these shifts is unsure by about that much, and those from the blank were mostly more negative than the measured ones.", "threshold_shift_of_all_cells_V": {"mean": -1.386, "standard_error": 0.094, "cells": 127, "mean_from_the_stack_with_no_layer": -0.976}, "r2SCAN": {"vacuum_step_hafnia_less_silica_eV": -0.429, "slab_gap_eV": 3.91, "highest_filled_state_shares": {"O": 0.93, "Si": 0.0, "Hf": 0.01, "Ba": 0.02, "Mg": 0.04}, "lowest_empty_state_shares": {"O": 0.48, "Si": 0.02, "Hf": 0.43, "Ba": 0.04, "Mg": 0.02}, "threshold_shift_V": -2.118, "largest_force_left_eV_per_angstrom": 0.067, "dopants": {"Ba": {"effective_coordination_number": 4.92, "oxygen_bond_angstrom": 2.687, "share_of_its_oxygens_on_Si": 0.5, "share_of_its_oxygens_on_Hf": 0.46}, "Mg": {"effective_coordination_number": 3.88, "oxygen_bond_angstrom": 1.969, "share_of_its_oxygens_on_Si": 0.55, "share_of_its_oxygens_on_Hf": 0.41}}, "Si_O_Si_bridges": 42, "oxygens_on_one_Si": 12, "O_O_bonds": 0}, "structure_from_the_learned_potentials": {"cell_angstrom": [10.5, 10.5, 30.0], "elements": "O O Si O O O O Si Si O O Si O O O Si O O Si Si Si O O Si O O O Si O O Si Si O O O O O Si Si O O O Si Si O O Si O O Si O O O O O O O O O Si O Si Si O O O O Si Si O O Si Hf O O O Hf Hf O O O Hf O Hf O Hf Hf O O Hf Hf O O O O Hf O O O O Hf Hf O Hf Hf O O O O O O O O O Hf Hf Hf Hf O O O O O Hf O O Hf O O O O Hf O O O Hf Hf O O O Hf O O O Ba O O O O Ba Mg O O Ba Mg O O Ba Mg O Mg O Mg O Ba Ba O Mg", "tags": "100010111010110001101101111100110011101101010001000101011110010100001000112212121111212222222122211212122112112211121222122111111112122211221221111111111111111111111111", "positions_angstrom": [[9.606, 2.741, 10.512], [0.514, 7.755, 8.023], [7.578, 5.099, 6.061], [5.448, 2.96, 7.415], [2.734, 6.73, 13.058], [6.96, 9.418, 5.844], [0.053, 7.417, 14.405], [8.166, 2.53, 11.348], [2.55, 0.653, 9.335], [1.35, 4.02, 5.477], [1.245, 0.692, 13.206], [0.034, 3.964, 6.461], [1.249, 1.637, 9.222], [3.969, 9.149, 12.669], [3.249, 5.728, 5.707], [6.077, 6.374, 8.315], [7.47, 6.648, 5.487], [9.807, 6.75, 9.753], [10.302, 1.399, 9.9], [3.808, 7.034, 6.471], [6.762, 5.484, 11.225], [7.225, 3.912, 11.214], [5.039, 7.69, 5.642], [8.825, 7.762, 10.625], [9.512, 8.179, 12.053], [8.066, 9.059, 9.936], [7.534, 1.255, 10.536], [6.418, 7.16, 13.654], [6.71, 7.757, 7.748], [0.316, 5.029, 7.653], [7.01, 10.395, 9.772], [1.453, 10.348, 11.821], [4.504, 6.445, 7.845], [2.979, 3.756, 7.548], [8.522, 2.235, 12.867], [2.687, 0.449, 10.946], [8.015, 7.076, 14.054], [4.164, 3.02, 8.372], [9.277, 8.118, 13.723], [2.123, 2.99, 14.502], [4.05, 3.232, 5.224], [1.691, 5.793, 9.666], [5.555, 2.891, 5.809], [1.661, 1.443, 14.689], [9.461, 0.794, 8.655], [3.743, 1.508, 8.781], [9.966, 0.881, 7.125], [5.718, 9.97, 10.676], [0.534, 10.145, 6.813], [2.902, 4.169, 5.957], [2.411, 9.718, 8.552], [5.95, 5.973, 9.874], [6.595, 4.036, 5.297], [6.011, 5.814, 12.658], [0.008, 2.388, 6.849], [5.612, 0.624, 13.166], [6.403, 8.532, 12.771], [3.717, 7.377, 10.681], [1.625, 8.756, 11.867], [0.559, 6.25, 8.664], [9.084, 4.483, 5.895], [5.432, 9.782, 12.308], [1.488, 8.949, 7.467], [4.301, 3.879, 9.719], [8.576, 0.774, 6.315], [6.12, 1.372, 5.634], [6.996, 5.216, 7.596], [7.029, 0.372, 6.57], [3.1, 7.916, 12.017], [2.605, 8.134, 6.581], [6.599, 0.377, 8.194], [6.583, 7.89, 6.124], [1.689, 1.965, 19.489], [5.558, 9.015, 20.742], [6.554, 5.551, 24.768], [1.634, 0.303, 22.962], [4.613, 3.802, 20.73], [2.746, 9.05, 23.244], [0.296, 9.037, 20.845], [9.411, 3.802, 22.763], [5.707, 3.793, 18.983], [1.71, 5.689, 19.146], [8.253, 9.078, 21.08], [9.743, 3.84, 20.696], [4.111, 2.053, 24.732], [1.771, 8.989, 19.379], [0.159, 0.3, 24.349], [4.164, 0.304, 22.768], [9.36, 2.053, 24.723], [2.748, 2.053, 23.253], [7.995, 5.55, 23.24], [9.358, 5.556, 24.719], [6.555, 9.046, 24.768], [7.114, 8.973, 17.192], [1.302, 2.051, 24.776], [5.41, 0.297, 24.353], [4.162, 3.8, 22.769], [3.058, 9.043, 21.118], [0.26, 2.041, 20.984], [6.881, 3.798, 22.961], [4.471, 7.293, 20.565], [5.409, 7.298, 24.346], [3.043, 7.339, 19.169], [5.409, 3.799, 24.354], [7.997, 2.05, 23.246], [8.296, 7.301, 19.166], [8.404, 3.815, 19.181], [1.632, 3.801, 22.962], [5.779, 7.225, 18.899], [0.527, 0.345, 19.064], [9.409, 7.3, 22.757], [6.882, 0.299, 22.958], [2.174, 5.226, 17.242], [5.806, 0.325, 18.969], [7.082, 1.97, 19.29], [0.157, 3.801, 24.351], [7.018, 9.051, 19.238], [2.745, 5.553, 23.246], [1.301, 5.553, 24.77], [9.413, 0.305, 22.761], [7.181, 5.412, 17.263], [4.16, 7.298, 22.762], [6.554, 2.047, 24.772], [4.482, 0.27, 20.606], [8.256, 2.002, 21.066], [3.084, 0.221, 19.152], [9.634, 0.284, 20.667], [8.357, 0.248, 19.08], [0.696, 3.774, 19.136], [5.635, 5.574, 20.895], [2.853, 0.563, 15.331], [0.156, 7.3, 24.343], [0.492, 7.313, 18.96], [1.628, 7.301, 22.951], [4.112, 9.049, 24.718], [7.995, 9.05, 23.238], [7.093, 5.575, 19.345], [8.3, 5.544, 21.107], [6.879, 7.3, 22.951], [1.303, 9.048, 24.768], [9.668, 7.304, 20.64], [9.361, 9.051, 24.714], [4.11, 5.553, 24.724], [5.612, 2.009, 20.854], [9.724, 9.608, 16.832], [4.788, 3.338, 15.703], [0.03, 0.275, 11.077], [9.004, 9.627, 14.237], [3.074, 5.236, 20.707], [5.889, 0.454, 15.831], [6.519, 7.169, 16.741], [3.085, 2.204, 20.966], [0.147, 1.374, 15.355], [0.585, 5.801, 12.186], [2.941, 3.582, 16.329], [7.951, 6.527, 11.223], [0.323, 5.6, 20.824], [2.528, 7.355, 15.58], [6.104, 3.802, 16.986], [7.301, 2.229, 17.237], [3.622, 5.725, 9.729], [5.554, 7.171, 15.009], [9.629, 0.859, 13.644], [2.305, 2.276, 17.619], [4.582, 3.079, 13.223], [9.609, 3.612, 16.863], [1.769, 9.149, 17.338], [2.557, 0.394, 17.208]]}, "structure_after_r2SCAN": {"cell_angstrom": [10.5, 10.5, 30.0], "elements": "O O Si O O O O Si Si O O Si O O O Si O O Si Si Si O O Si O O O Si O O Si Si O O O O O Si Si O O O Si Si O O Si O O Si O O O O O O O O O Si O Si Si O O O O Si Si O O Si Hf O O O Hf Hf O O O Hf O Hf O Hf Hf O O Hf Hf O O O O Hf O O O O Hf Hf O Hf Hf O O O O O O O O O Hf Hf Hf Hf O O O O O Hf O O Hf O O O O Hf O O O Hf Hf O O O Hf O O O Ba O O O O Ba Mg O O Ba Mg O O Ba Mg O Mg O Mg O Ba Ba O Mg", "tags": "100010111010110001101101111100110011101101010001000101011110010100001000112212121111212222222122211212122112112211121222122111111112122211221221111111111111111111111111", "positions_angstrom": [[9.635, 2.617, 10.584], [0.514, 7.755, 8.023], [7.578, 5.099, 6.061], [5.448, 2.96, 7.415], [2.769, 6.472, 12.662], [6.96, 9.418, 5.844], [0.036, 7.344, 14.247], [8.165, 2.374, 11.347], [2.561, 0.642, 9.334], [1.35, 4.02, 5.477], [1.096, 0.45, 13.043], [0.034, 3.964, 6.461], [1.273, 1.652, 9.242], [3.955, 8.938, 12.546], [3.249, 5.728, 5.707], [6.077, 6.374, 8.315], [7.47, 6.648, 5.487], [9.768, 6.666, 9.662], [10.332, 1.327, 9.888], [3.808, 7.034, 6.471], [6.782, 5.311, 11.13], [7.24, 3.742, 11.117], [5.039, 7.69, 5.642], [8.783, 7.644, 10.543], [9.488, 8.086, 11.936], [8.041, 8.943, 9.85], [7.548, 1.094, 10.545], [6.418, 6.961, 13.45], [6.71, 7.757, 7.748], [0.316, 5.029, 7.653], [7.001, 10.284, 9.719], [1.417, 10.15, 11.674], [4.504, 6.445, 7.845], [2.979, 3.756, 7.548], [8.484, 2.086, 12.877], [2.687, 0.371, 10.935], [8.009, 6.881, 13.874], [4.164, 3.02, 8.372], [9.227, 7.979, 13.578], [2.021, 2.813, 14.182], [4.05, 3.232, 5.224], [1.689, 5.788, 9.666], [5.555, 2.891, 5.809], [1.667, 1.25, 14.433], [9.461, 0.794, 8.655], [3.743, 1.508, 8.781], [9.966, 0.881, 7.125], [5.661, 9.816, 10.502], [0.534, 10.145, 6.813], [2.902, 4.169, 5.957], [2.411, 9.718, 8.552], [5.954, 5.886, 9.836], [6.595, 4.036, 5.297], [6.0, 5.616, 12.528], [0.008, 2.388, 6.849], [5.686, 0.372, 12.949], [6.402, 8.3, 12.528], [3.796, 7.442, 10.394], [1.619, 8.568, 11.647], [0.559, 6.25, 8.664], [9.084, 4.483, 5.895], [5.408, 9.549, 12.118], [1.488, 8.949, 7.467], [4.296, 3.843, 9.74], [8.576, 0.774, 6.315], [6.12, 1.372, 5.634], [6.996, 5.216, 7.596], [7.029, 0.372, 6.57], [3.104, 7.771, 11.759], [2.605, 8.134, 6.581], [6.599, 0.377, 8.194], [6.583, 7.89, 6.124], [2.014, 1.556, 19.005], [5.879, 8.571, 20.228], [6.892, 5.11, 24.227], [1.973, -0.138, 22.421], [4.922, 3.372, 20.201], [3.084, 8.608, 22.703], [0.624, 8.628, 20.316], [9.75, 3.36, 22.222], [6.002, 3.384, 18.456], [1.982, 5.285, 18.663], [8.589, 8.647, 20.54], [10.046, 3.398, 20.165], [4.45, 1.612, 24.191], [2.126, 8.584, 18.879], [0.498, -0.142, 23.808], [4.503, -0.138, 22.227], [9.699, 1.611, 24.182], [3.087, 1.611, 22.712], [8.334, 5.109, 22.699], [9.697, 5.114, 24.178], [6.894, 8.604, 24.228], [7.487, 8.515, 16.743], [1.641, 1.61, 24.235], [5.749, -0.144, 23.812], [4.501, 3.358, 22.228], [3.393, 8.587, 20.577], [0.588, 1.615, 20.494], [7.22, 3.357, 22.42], [4.78, 6.847, 20.03], [5.747, 6.856, 23.805], [3.354, 6.896, 18.616], [5.748, 3.358, 23.813], [8.336, 1.608, 22.705], [8.608, 6.855, 18.645], [8.692, 3.382, 18.656], [1.97, 3.36, 22.422], [6.079, 6.786, 18.378], [0.867, -0.063, 18.55], [9.748, 6.858, 22.216], [7.22, -0.142, 22.418], [2.268, 4.879, 16.733], [6.125, -0.117, 18.431], [7.387, 1.556, 18.745], [0.495, 3.359, 23.811], [7.347, 8.629, 18.76], [3.084, 5.111, 22.705], [1.64, 5.112, 24.229], [9.752, -0.137, 22.22], [7.482, 4.986, 16.746], [4.498, 6.857, 22.221], [6.893, 1.606, 24.231], [4.826, -0.156, 20.086], [8.587, 1.586, 20.52], [3.41, -0.186, 18.676], [9.968, -0.12, 20.137], [8.676, -0.163, 18.553], [0.987, 3.343, 18.634], [5.953, 5.136, 20.382], [2.971, 0.434, 14.857], [0.495, 6.859, 23.803], [0.799, 6.938, 18.42], [1.967, 6.86, 22.411], [4.45, 8.607, 24.178], [8.334, 8.608, 22.697], [7.396, 5.128, 18.84], [8.622, 5.102, 20.571], [7.218, 6.858, 22.41], [1.642, 8.606, 24.228], [9.984, 6.895, 20.107], [9.699, 8.61, 24.173], [4.448, 5.112, 24.183], [5.944, 1.587, 20.309], [10.107, 9.106, 16.49], [4.908, 3.251, 15.192], [0.036, 0.056, 10.877], [8.859, 9.47, 14.098], [3.393, 4.825, 20.191], [6.424, -0.074, 15.421], [6.778, 6.76, 16.36], [3.417, 1.771, 20.469], [0.229, 1.12, 15.228], [0.524, 5.625, 12.092], [3.115, 3.304, 15.9], [7.983, 6.347, 11.14], [0.628, 5.191, 20.288], [2.87, 6.949, 15.278], [6.318, 3.421, 16.446], [7.524, 1.85, 16.702], [3.619, 5.682, 9.713], [5.568, 7.019, 14.801], [9.599, 0.678, 13.597], [2.786, 1.945, 17.225], [4.534, 2.669, 12.864], [9.82, 3.41, 16.35], [2.211, 8.802, 16.835], [2.97, 0.066, 16.721]]}, "run_times": ["melt and quench of 2 cells with the learned potential PET-MAD, 64 runs (168 atoms): 2,081 to 5,093 s each on 4 vCPUs (AMD EPYC, Intel Xeon).", "r²SCAN relaxation, 127 runs (168 atoms): 87 to 958 s each on 16 vCPUs (AMD EPYC, Intel Xeon).", "HSE06 single point, 4 runs (168 atoms): 447 to 773 s each on 16 vCPUs (AMD EPYC, Intel Xeon)."]}